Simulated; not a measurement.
{"formula": "C12H16Br2CuN2O3", "space_group": "P-1", "property": "effective masses", "method": {"name": "r²SCAN+rVV10 without spin–orbit coupling or phonons, as the bare bands' conductivity masses, averaged over each edge's carriers at 300 K", "program": "The DFT code and BoltzTraP2 26.3.1"}, "notes": ["A carrier's mass is the harmonic mean over directions.", "The distance to the next band is the least at one k-point, among the states within 0.1 eV of the edge.", "The moments are held in their order, which a real crystal may have lost at 300 K. Another order, even of nearly the same energy, can halve or double a heavy mass.", "Values are capped at 50 mₑ. A heavier mass is only rough, and the interpolation's noise can make it far too light.", "The remaining notes are on the crystal's structure and ground state.", "r²SCAN binds monovalent Cu in oxides too weakly against divalent Cu and the metal, by about 0.1 eV for each Cu atom in our test against measurement. So it makes Cu₂O unstable against CuO and Cu, though the real one is stable. r²SCAN binds monovalent Cu in halides too weakly against divalent Cu and the metal, by 0.3 to 0.5 eV for each Cu atom in our tests against measurement. So it makes the real CuCl, CuBr and CuI unstable, and halides with less Cu too stable.", "Without a U, the gap in r²SCAN+rVV10 of a compound with moments on an open d shell can be several times too narrow.", "r²SCAN+rVV10 can choose the wrong magnetic order, or give one to a crystal that really has none."], "caution": "Some of these results are doubtful; see the notes after them.", "values": {"electron_mass_mₑ": "over 50", "electron_masses_by_direction_mₑ": {"at 15° from b": "over 50", "at 11° from the normal to the bc plane": "over 50", "at 14° from the normal to the ab plane": "over 50"}, "electron_density_of_states_mass_mₑ": 19, "effective_density_of_conduction_states_at_300_K_per_cm3": 2e+21, "distance_to_the_next_conduction_band_of_its_spin_eV": 0.0, "hole_mass_mₑ": "over 50", "hole_masses_by_direction_mₑ": {"at 4° from [10−1]": "over 50", "at 17° from [101]": "over 50", "at 4° from the normal to the ac plane": "over 50"}, "hole_density_of_states_mass_mₑ": 13, "effective_density_of_valence_states_at_300_K_per_cm3": 1.1e+21, "distance_to_the_next_valence_band_of_its_spin_eV": 0.05}, "structure": {"cell": {"a": 7.877, "b": 9.68, "c": 11.141, "alpha": 74.25, "beta": 71.51, "gamma": 76.37}, "sites": [["N", "2i", 0.0121, 0.4883, 0.257], ["N", "2i", 0.2024, 0.1932, 0.0453], ["H", "2i", 0.0465, 0.8426, 0.6284], ["H", "2i", 0.0989, 0.9303, 0.295], ["H", "2i", 0.0921, 0.958, 0.7536], ["H", "2i", 0.0988, 0.2402, 0.5215], ["H", "2i", 0.1831, 0.8403, 0.088], ["H", "2i", 0.2211, 0.6819, 0.3582], ["H", "2i", 0.2596, 0.5244, 0.6874], ["H", "2i", 0.3315, 0.3278, 0.8816], ["H", "2i", 0.3449, 0.3464, 0.5433], ["H", "2i", 0.3691, 0.2789, 0.2267], ["H", "2i", 0.37, 0.8839, 0.859], ["H", "2i", 0.3789, 0.574, 0.1067], ["H", "2i", 0.3563, 0.0791, 0.386], ["H", "2i", 0.4298, 0.472, 0.2527], ["H", "2i", 0.4516, 0.1325, 0.7527], ["H", "2i", 0.5012, 0.1628, 0.3907], ["Cu", "2i", 0.0929, 0.3501, 0.1412], ["C", "2i", 0.0502, 0.0379, 0.2426], ["C", "2i", 0.0672, 0.3163, 0.5843], ["C", "2i", 0.1103, 0.6414, 0.3479], ["C", "2i", 0.1459, 0.543, 0.2693], ["C", "2i", 0.1618, 0.0599, 0.1044], ["C", "2i", 0.1593, 0.4734, 0.6754], ["C", "2i", 0.2045, 0.3757, 0.5954], ["C", "2i", 0.2201, 0.9466, 0.0389], ["C", "2i", 0.3045, 0.2174, 0.9222], ["C", "2i", 0.3241, 0.9712, 0.9113], ["C", "2i", 0.3348, 0.4915, 0.1941], ["C", "2i", 0.3688, 0.1091, 0.8519], ["O", "2i", 0.0645, 0.1471, 0.2997], ["O", "2i", 0.3424, 0.3619, 0.1542], ["O", "2i", 0.4028, 0.1711, 0.3519], ["Br", "2i", 0.1911, 0.6207, 0.912], ["Br", "2i", 0.3117, 0.8374, 0.4898]], "relaxed_in": "r²SCAN+rVV10", "starting_structure": "a measured one from the Crystallography Open Database"}, "ground_state": {"method": "r²SCAN+rVV10", "program": "dft", "energy_above_hull_meV_per_atom": 206, "magnetic_order": "antiferromagnetic"}, "notes_on_the_results": {"notes": ["Electrons: 950 mₑ at 15° from b, 2000 at 11° from the normal to the bc plane and 6500 at 14° from the normal to the ab plane, with a harmonic mean of 1700. Their density-of-states mass, with all bands and valleys, is 18.7 mₑ. At the edge's own wavevector, the next band of its spin lies 0.01 eV higher. Among the states within 0.1 eV of the edge, that vertical distance falls to zero.", "Holes: 120 mₑ at 4° from [10−1], 720 at 17° from [101] and 3000 at 4° from the normal to the ac plane, with a harmonic mean of 290. Their density-of-states mass, with all bands and valleys, is 12.5 mₑ. At the edge's own wavevector, the next band of its spin lies 0.08 eV lower. Among the states within 0.1 eV of the edge, that vertical distance falls to about 0.05 eV.", "The gap of these bands, 1.53 eV, is well under HSE06's, 3.50, but HSE06 can overstate the gaps of such compounds, so either may be the nearer.", "The magnetic cell is twice as large as the crystal's primitive cell. That folds the bands, so the next band can be the same one, brought from another wavevector.", "A check of the slopes at some points suggests that the interpolation makes the electrons about 12% too heavy."], "on_the_method": {"known_error": "We have no test on magnets or on crystals of molecules or on bands as narrow as its electrons' and holes', whose masses depend strongly on the functional, and whose real carriers often hop as small polarons."}}, "run_times": {"this_property": ["r²SCAN+rVV10 single point with band energies, 6 runs (144 atoms, 32 k-points, spin-polarised): from 2.7 min (bands at 23 k-points) to 13 min (bands at 160 k-points) on 16 vCPUs (Intel Xeon), summing to 52 min.", "BoltzTraP2, band interpolation and Boltzmann transport (144 atoms, 16 bands, 23 irreducible k-points): 2 s on 4 vCPUs (AMD EPYC).", "Together these used 14 vCPU-hours."]}}